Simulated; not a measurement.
{"formula": "RbLi(BH4)2", "space_group": "Cmc2_1", "property": "electric field gradients and quadrupole couplings", "method": {"name": "r²SCAN", "program": "dft", "known_error": "In our tests on 74 crystals, 83 quadrupole couplings of various elements lay typically 10% from the measured ones, and within 25% four times in five, though small ones can be far off."}, "notes": ["The gradients are for atoms at rest. Vzz is the tensor's principal value of largest size. A coupling is the size of eQVzz/h, for the isotope's tabulated quadrupole moment Q (Stone, IAEA, INDC(NDS)-0833, 2021). A site's number counts its element's sites in the structure's order.", "Our tests had no ²H.", "The remaining notes are on the crystal's structure and ground state.", "The gap in r²SCAN is typically 20 to 30% too narrow, by our tests."], "caution": "Some of these results are doubtful; see the notes after them.", "values": {"sites": {"Rb": {"Vzz_1e21_V_per_m2": 0.46, "asymmetry": 0.03, "isotope": "87Rb", "quadrupole_coupling_size_MHz": 1.48, "highest_NQR_line_MHz": 0.739}, "Li": {"Vzz_1e21_V_per_m2": 0.044, "asymmetry": 0.96, "isotope": "7Li", "quadrupole_coupling_size_MHz": 0.043, "highest_NQR_line_MHz": 0.025}, "B1": {"Vzz_1e21_V_per_m2": -0.22, "asymmetry": 0.4, "Vzz_axis": "towards a neighbouring H", "isotope": "11B", "quadrupole_coupling_size_MHz": 0.217, "highest_NQR_line_MHz": 0.111}, "B2": {"Vzz_1e21_V_per_m2": -0.29, "asymmetry": 0.5, "Vzz_axis": "along a", "isotope": "11B", "quadrupole_coupling_size_MHz": 0.281, "highest_NQR_line_MHz": 0.146}, "H1": {"Vzz_1e21_V_per_m2": 1.78, "asymmetry": 0.11, "isotope": "2H", "quadrupole_coupling_size_MHz": 0.123, "highest_NQR_line_MHz": 0.096}, "H2": {"Vzz_1e21_V_per_m2": 1.83, "asymmetry": 0.0, "isotope": "2H", "quadrupole_coupling_size_MHz": 0.126, "highest_NQR_line_MHz": 0.095}, "H3": {"Vzz_1e21_V_per_m2": 1.77, "asymmetry": 0.1, "isotope": "2H", "quadrupole_coupling_size_MHz": 0.123, "highest_NQR_line_MHz": 0.095}, "H4": {"Vzz_1e21_V_per_m2": 1.79, "asymmetry": 0.09, "isotope": "2H", "quadrupole_coupling_size_MHz": 0.124, "highest_NQR_line_MHz": 0.095}, "H5": {"Vzz_1e21_V_per_m2": 1.76, "asymmetry": 0.01, "isotope": "2H", "quadrupole_coupling_size_MHz": 0.122, "highest_NQR_line_MHz": 0.092}, "H6": {"Vzz_1e21_V_per_m2": 1.78, "asymmetry": 0.06, "isotope": "2H", "quadrupole_coupling_size_MHz": 0.123, "highest_NQR_line_MHz": 0.094}}}, "structure": {"cell": {"a": 4.5, "b": 14.2, "c": 7.838}, "sites": [["Rb", "4a", 0, 0.1269, 0], ["Li", "4a", 0, 0.3961, 0.0558], ["B", "4a", 0, 0.1881, 0.5843], ["B", "4a", 0, 0.4845, 0.7778], ["H", "4a", 0, 0.102, 0.5759], ["H", "4a", 0, 0.2218, 0.4412], ["H", "4a", 0, 0.4306, 0.3028], ["H", "4a", 0, 0.4692, 0.6246], ["H", "8b", 0.2191, 0.2133, 0.6648], ["H", "8b", 0.2239, 0.4505, 0.839]], "relaxed_in": "r²SCAN", "starting_structure": "a calculated one from the Materials Cloud three-dimensional crystals database, as copied in the data set Massive Atomic Diversity"}, "ground_state": {"method": "r²SCAN", "program": "dft", "energy_above_hull_meV_per_atom": 9, "magnetic_order": "none"}, "notes_on_the_results": {"notes": ["By Löwdin's projections, B1's p orbital along the axis of Vzz holds 0.99 electrons, and the two across it 0.97 each on average; B2's p orbital along the axis of Vzz holds 0.98 electrons, and the two across it 0.96 each on average. These counts move charge from anions to cations, so they compare only between sites with like neighbours, and to about 0.03 electron. In our tests an imbalance of under 0.2 electron followed the gradient poorly.", "Where the asymmetry is near 1, Vzz's sign and axis say little.", "The remaining notes are on the crystal's structure and ground state.", "The crystal lies 9 meV per atom above another structure of this formula, one built by analogy with a form of KLiB₂H₈, in space group Pnma."]}, "run_times": {"this_property": ["r²SCAN single point with electric field gradients (24 atoms, 160 k-points): 10 s on 4 vCPUs (AMD EPYC).", "r²SCAN single point (24 atoms, 160 k-points): 30 s on 4 vCPUs (AMD EPYC).", "Together these used 2.7 vCPU-minutes."]}}